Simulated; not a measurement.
{"formula": "CeTeSe", "space_group": "Immm", "property": "plasma frequency and Fermi velocity", "method": {"name": "r²SCAN+rVV10", "program": "The DFT code and BoltzTraP2 26.3.1", "known_error": "In our tests on 28 metals, its plasma frequencies missed the measured ones by 13% in the median and were mostly too high, most of all in the magnets Fe and FeSn, at 1.7 and 2.6 times the measured."}, "notes": ["BoltzTraP2 interpolated the bands from 7774 irreducible k-points. The sums over the Fermi surface are at 300 K, without spin–orbit coupling. The plasma frequency is Drude's, unscreened. All electrons are taken to have one mean free path λ, which isn't calculated. Correlations that make electrons heavier are left out.", "These are the figures of the magnetic order that is given, and can change much with that order.", "Where Ce's 4f states lie at the Fermi level, their correlation can make the real velocity and plasma frequency far lower.", "The remaining notes are on the crystal's structure and ground state.", "r²SCAN leaves the 4f electron of trivalent Ce at the Fermi level, which can make an insulator a metal. A partly filled 4f shell has several states in r²SCAN, and a calculation can end in one that is up to 0.1 eV per atom above the lowest.", "r²SCAN+rVV10 can give a metal moments that are too large, or that the real one lacks, and can choose the wrong order."], "caution": "Some of these results are doubtful; see the notes after them.", "structure": {"cell": {"a": 4.316, "b": 5.894, "c": 13.888}, "sites": [["Ce", "4i", 0, 0, 0.3488], ["Te", "4g", 0, 0.2495, 0], ["Se", "4j", 0.5, 0, 0.2098]], "relaxed_in": "r²SCAN+rVV10", "starting_structure": "a calculated one, made by putting other elements into a structure from the Materials Project or the Crystallography Open Database and relaxing it with the learned potential PET-OMat"}, "values": {"plasma_frequency_eV": 3.05, "rms_fermi_velocity_1e5_m_per_s": 3.26, "resistivity_times_mean_free_path_1e-16_ohm_m2": 44.6, "lowest_plasma_frequency_eV": 0.24, "highest_plasma_frequency_eV": 5.24, "resistivity_times_mean_free_path_along_best_axis_1e-16_ohm_m2": 19.1, "resistivity_times_mean_free_path_along_worst_axis_1e-16_ohm_m2": 388, "spin_polarisation_of_current_percent": -55}, "ground_state": {"method": "r²SCAN+rVV10", "program": "dft", "energy_above_hull_meV_per_atom": 0, "magnetic_order": "ferromagnetic", "kind_of_order_is_decided_in_this_method": false}, "notes_on_the_results": {"notes": ["The plasma frequency is 5.24 eV along b, 0.59 along a and 0.24 along c, with a root mean square of 3.05.", "The resistivity times λ is 19.1 × 10⁻¹⁶ Ω m² along b, 80.8 along a and 388 along c, with a harmonic mean of 44.6.", "The mean plasma frequency is 1.45 eV for the majority spin and 2.68 eV for the minority spin, which add in squares. In these sums the two spins have 0.96 and 0.03 states per eV and atom, with root-mean-square velocities of 1.57 and 17.0 × 10⁵ m/s. With one relaxation time, the current's spin polarisation is 55%, in favour of the minority spin.", "Its free electrons move almost only along one direction. Such a metal often opens a gap by a Peierls distortion, which needs a larger cell or less symmetry than the relaxation allows.", "The remaining notes are on the crystal's structure and ground state.", "The magnetic order is undecided, since an order that lay near or below parallel spins in rougher runs has no final run on this structure."]}, "run_times": {"this_property": ["r²SCAN+rVV10 single point with band energies, 16 runs (6 atoms, 480 k-points, spin-polarised): from 65 s (bands at 320 k-points) to 4.5 min (bands at 1,111 k-points) on 16 vCPUs, summing to 41 min.", "BoltzTraP2, band interpolation and Boltzmann transport, 4 runs (6 atoms, 4 bands): from 6 s (304 irreducible k-points) to 25 s (2,342 irreducible k-points) on 4 vCPUs (AMD EPYC), summing to 45 s.", "BoltzTraP2, band interpolation and Boltzmann transport (6 atoms, 4 bands, 7,774 irreducible k-points): 2.5 min on 32 vCPUs (AMD EPYC).", "Together these used 12 vCPU-hours."]}}